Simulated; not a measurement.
{"formula": "AuO", "space_group": "P2_1/c", "property": "band gap", "method": {"name": "HSE06, without phonons or spin–orbit coupling, but for the values that name the coupling", "program": "dft", "known_error": "In our one test on a compound with trivalent Cu, Ag or Au, the mixed-valent AgO, HSE06's gap was a few tenths of an eV narrower than the measured one, though it often overstates other metals' gaps between d levels."}, "notes": ["The change that spin–orbit coupling makes to the gap is from HSE06 made self-consistent with it.", "Coordinates of k are in the reciprocal axes of the conventional cell."], "structure": {"cell": {"a": 3.267, "b": 6.794, "c": 5.356, "beta": 102.6}, "sites": [["Au", "4e", 0.0267, 0.0708, 0.2834], ["O", "4e", 0.18, 0.1671, 0.933]], "relaxed_in": "r²SCAN+rVV10", "starting_structure": "a calculated one from the Open Quantum Materials Database"}, "values": {"band_gap_eV": 1.17, "gap_type": "direct", "valence_top_at": "zone-boundary point k = (0.5, 0, 0)", "conduction_bottom_at": "zone-boundary point k = (0.5, 0, 0)", "least_direct_gap_eV": 1.17, "band_gap_with_spin_orbit_eV": 1.18, "least_direct_gap_with_spin_orbit_eV": 1.18}, "ground_state": {"method": "r²SCAN+rVV10", "program": "dft", "energy_above_hull_meV_per_atom": 74, "band_gap_eV": 0.63, "band_gap_with_spin_orbit_eV": 0.62, "magnetic_order": "none"}, "notes_on_the_results": {"notes": ["In hindsight, the test on AgO probably shows no error of HSE06's.", "The remaining notes are on the crystal's structure and ground state.", "Another structure of this formula, one built by analogy with a form of AgO, in space group P2_1/c too but with its atoms arranged differently, lies 51 meV per atom below the crystal."]}, "run_times": {"this_property": ["HSE06 single point with band energies, 2 runs (8 atoms): 9 s (45 k-points, bands at 1 k-point) and 20 s (144 k-points, bands at 6 k-points) on 16 vCPUs (Intel Xeon).", "HSE06+SOC single point with band energies (8 atoms, 45 k-points, bands at 1 k-point): 21 s on 16 vCPUs (AMD EPYC).", "Together these used 13 vCPU-minutes."]}}